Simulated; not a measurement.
{"formula": "Fe7Co", "space_group": "P2/m", "property": "Bader charges", "method": {"name": "r²SCAN, with Bader's analysis of the density", "program": "our DFT code", "known_error": "In our tests on over 100 crystals, our DFT code's and VASP's mean charges of an element differed by 0.01 e in the median, and by about 0.3 e at most, in perchlorates, where our DFT code's match a calculation with all the electrons."}, "notes": ["Sites are numbered by element in the order of the structure's list, and are given only where an element's atoms differ by 0.05 e or more.", "A Bader charge is not an oxidation state: in a salt it's usually smaller, and in an alloy it also counts how the atoms share the space.", "Our own script averages the atoms' charges, and gives any maximum of the density on a bond between two like atoms of a non-metal or metalloid to those atoms.", "Electrons between the atoms, as in an electride, count as an atom's unless the density has a maximum there.", "The remaining notes are on the crystal's structure and ground state.", "r²SCAN puts the magnetic metals Cr, Fe and Co too low in energy beside many of their compounds, so one that has been made can seem unstable, most of all where that element is among its competing phases.", "r²SCAN can give a metal moments that are too large, or that the real one lacks, and can choose the wrong order."], "caution": "The crystal's structure or ground state is in some doubt; see the notes after the results.", "values": {"mean_charges_e": {"Fe": 0.03, "Co": -0.2}, "charges_of_unlike_sites_e": {"Fe1": 0.01, "Fe2": 0.06, "Fe3": 0.0, "Fe4": 0.03}, "mean_basin_volumes_Å3": {"Fe": 11.5, "Co": 11.9}}, "structure": {"cell": {"a": 2.481, "b": 8.028, "c": 4.725, "beta": 100.11}, "sites": [["Fe", "1a", 0, 0, 0], ["Fe", "1b", 0, 0.5, 0], ["Fe", "1g", 0.5, 0, 0.5], ["Fe", "4o", 0.2559, 0.2518, 0.7493], ["Co", "1h", 0.5, 0.5, 0.5]], "relaxed_in": "r²SCAN", "starting_structure": "a calculated one from the Alexandria database"}, "ground_state": {"method": "r²SCAN", "program": "our DFT code", "energy_above_hull_meV_per_atom": 17, "magnetic_order": "ferromagnetic"}, "notes_on_the_results": {"notes": ["The remaining notes are on the crystal's structure and ground state.", "Another structure of this formula, one from the Materials Project in space group Im-3m, lies 8 meV per atom below the crystal."]}, "run_times": {"this_property": ["Our DFT code, r²SCAN single point with Bader charges (8 atoms, 960 k-points, spin-polarised): 63 s on 16 vCPUs (AMD EPYC)."]}}